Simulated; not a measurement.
{"formula": "Cs2RbIF6", "space_group": "P-1", "property": "effective masses", "method": {"name": "r²SCAN without spin–orbit coupling or phonons, as the bare bands' conductivity masses, averaged over each edge's carriers at 300 K", "program": "The DFT code and BoltzTraP2 26.3.1", "known_error": "We have no test on bands as narrow as its holes', whose masses depend strongly on the functional, and whose real carriers often hop as small polarons, while in our tests the electrons' masses of 12 semiconductors were 8% off HSE06's."}, "notes": ["A carrier's mass is the harmonic mean over directions.", "The distance to the next band is the least at one k-point, among the states within 0.1 eV of the edge.", "Spin–orbit coupling on its heavy atoms can change the masses markedly.", "Values are capped at 50 mₑ. A heavier mass is only rough, and the interpolation's noise can make it far too light.", "Coordinates of k are in the reciprocal axes of the conventional cell.", "The remaining notes are on the crystal's structure and ground state.", "The gap of a halide in r²SCAN is typically 25 to 35% too narrow, by our tests.", "With spin–orbit coupling a gap in r²SCAN is usually too narrow, so it needn't be nearer the real one than the gap without."], "values": {"electron_mass_mₑ": 2.9, "electron_masses_by_direction_mₑ": {"at 9° from a": 1.7, "at 11° from b": 4.1, "at 7° from the normal to the ab plane": 5.3}, "electron_density_of_states_mass_mₑ": 3.3, "effective_density_of_conduction_states_at_300_K_per_cm3": 1.5e+20, "conduction_bottom_at": "zone-boundary point k = (0.5, 0, 0)", "distance_to_the_next_conduction_band_eV": 0.13, "hole_mass_mₑ": 7.4, "hole_masses_by_direction_mₑ": {"at 12° from a": 3.8, "at 15° from b": 8.0, "at 4° from the normal to the ab plane": "over 50"}, "hole_density_of_states_mass_mₑ": 9.2, "effective_density_of_valence_states_at_300_K_per_cm3": 7e+20, "valence_top_at": "zone-boundary point k = (0, 0, 0.5)", "distance_to_the_next_valence_band_eV": 0.0}, "structure": {"cell": {"a": 5.584, "b": 5.847, "c": 7.606, "alpha": 105.58, "beta": 102.52, "gamma": 94.12}, "sites": [["Cs", "2i", 0.2506, 0.7423, 0.4929], ["Rb", "1a", 0, 0, 0], ["I", "1e", 0.5, 0.5, 0], ["F", "2i", 0.1569, 0.5348, 0.862], ["F", "2i", 0.206, 0.1922, 0.3784], ["F", "2i", 0.4411, 0.144, 0.8644]], "relaxed_in": "r²SCAN", "starting_structure": "a calculated one from the Alexandria database"}, "ground_state": {"method": "r²SCAN", "program": "dft", "energy_above_hull_meV_per_atom": 44, "magnetic_order": "none"}, "notes_on_the_results": {"notes": ["Holes, whose edge lies at the zone-boundary point k = (0, 0, 0.5): 3.77 mₑ at 12° from a, 8.03 at 15° from b and 64 at 4° from the normal to the ab plane, with a harmonic mean of 7.40. Their density-of-states mass, with all bands and valleys, is 9.22 mₑ. At the edge's own wavevector, the next band lies 0.04 eV lower. Among the states within 0.1 eV of the edge, that vertical distance falls to zero."]}, "run_times": {"this_property": ["r²SCAN single point with band energies, 4 runs (10 atoms, 48 k-points): from 9 s (bands at 122 k-points) to 20 s (bands at 320 k-points) on 16 vCPUs (Intel Xeon), summing to 60 s.", "r²SCAN single point with band energies (10 atoms, 48 k-points, bands at 60 k-points): 19 s on 4 vCPUs (Intel Xeon).", "BoltzTraP2, band interpolation and Boltzmann transport (10 atoms, 8 bands, 445 irreducible k-points): 8 s on 4 vCPUs (AMD EPYC).", "Together these used 18 vCPU-minutes."]}}